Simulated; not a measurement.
{"formula": "Ba3V2O8", "space_group": "R-3m", "property": "electronic permittivity and Born charges", "method": {"name": "HSE06 perturbation theory, with the ions held, on the structure from r²SCAN", "program": "dft", "known_error": "In our tests of HSE06 on 19 crystals without moments, the electronic permittivity was typically 2% from the measured one, and at worst 35% too low."}, "notes": ["The indices and the reflectance, at normal incidence, hold well below the gap and above the vibrations, and the polarisability is by Clausius and Mossotti's relation. A single permittivity is a mean over directions, and the single index and the reflectance follow from the mean electronic permittivity. The principal indices are listed lowest first, and the birefringence is their spread.", "Tensors have x along a and y in the plane of a and b, and a Born tensor is that of the atom at its site's listed position, with a row for each direction of the field. An element's sites are numbered in the structure's order.", "The structure's stability wasn't tested in HSE06.", "The remaining notes are on the crystal's structure and ground state.", "In our tests on thirteen oxides of pentavalent V, the gap in r²SCAN was from 13% narrower than the measured one to 30% wider, and more often wider."], "values": {"electronic_permittivity": 3.53, "refractive_index": 1.88, "principal_refractive_indices": [1.875, 1.875, 1.89], "birefringence": 0.015, "reflectance_below_the_gap": 0.093, "electronic_polarisability_Å3_per_formula_unit": 22.6, "electronic_permittivity_tensor": [[3.52, 0, 0], [0, 3.52, 0], [0, 0, 3.57]], "born_charges_e": [{"site": "Ba1", "mean": 2.74, "tensor": [[2.88, 0, 0], [0, 2.88, 0], [0, 0, 2.47]]}, {"site": "Ba2", "mean": 3.03, "tensor": [[2.81, 0, 0], [0, 2.81, 0], [0, 0, 3.45]]}, {"site": "V", "mean": 3.54, "tensor": [[3.5, 0, 0], [0, 3.5, 0], [0, 0, 3.62]]}, {"site": "O1", "mean": -1.86, "tensor": [[-1.0, 0, 0], [0, -1.0, 0], [0, 0, -3.58]]}, {"site": "O2", "mean": -2.03, "tensor": [[-2.71, 0.79, 0.57], [0.79, -1.8, -0.33], [0.61, -0.35, -1.58]]}]}, "structure": {"cell": {"a": 5.79, "c": 21.345}, "sites": [["Ba", "3a", 0, 0, 0], ["Ba", "6c", 0, 0, 0.2051], ["V", "6c", 0, 0, 0.4072], ["O", "6c", 0, 0, 0.3277], ["O", "18h", 0.161, 0.839, 0.5657]], "relaxed_in": "r²SCAN", "starting_structure": "a measured one from the Crystallography Open Database"}, "ground_state": {"method": "r²SCAN", "program": "dft", "energy_above_hull_meV_per_atom": 0, "magnetic_order": "none"}, "run_times": {"this_property": ["HSE06 single point (13 atoms, 16 k-points): 10 s on 16 vCPUs (AMD EPYC).", "HSE06 DFPT permittivity and Born charges with their ground state (13 atoms, 16 k-points): 53 s on 16 vCPUs (AMD EPYC).", "Together these used 17 vCPU-minutes."]}}